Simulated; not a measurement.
{"property": "capture of carriers at a defect's level", "host": "wurtzite AlN", "formula": "AlN", "space_group": "P6_3mc", "defect": "C on a site of N next to Ca on a site of Al", "symbol": "C_N–Ca_Al", "level": "(+2/+1)", "method": "Every value is calculated by DFT, and not measured, in our plane-wave PAW DFT code. Each is under its method's name: the screened hybrid HSE06; DD-r²SCAN, which is r²SCAN with a share of 1/ε∞ = 0.236 of unscreened exact exchange; the middle-range hybrid HISS; or plain r²SCAN, whose gap is too narrow. The cell has 160 sites, on r²SCAN's lattice, with one mean-value k-point and smooth cutoffs centred on 480 eV (HSE06 and HISS) and 510 eV (DD-r²SCAN and r²SCAN). Each charge's start came from a search of many sites, shapes and spins in r²SCAN and HSE06, on an earlier build. HSE06 relaxed those starts. To find two states that a downhill path joins, one charge's structure is then given the other charge and relaxed. Each method relaxed both states at those spins, and followed each along the line through the minima, with closed shells kept unpolarised. Lower electronic states were searched for at both minima's structures, and not at the other points. The points take a looser SCF tolerance than the default, which moved a test's energy by under 0.2 meV. Where the carrier leaves its orbital on the defect, the difference of the two curves is extended as a straight line. Levels have Kumagai and Oba's correction (Phys. Rev. B 89, 195205), and count from that method's own band edges. The ions beyond the cell are added, as a second vibration that a point charge displaces, to the relaxation energies, Huang–Rhys factors, light, barriers and cross-sections. Cross-sections follow Alkauskas, Yan and Van de Walle (Phys. Rev. B 90, 075202), on each method's anharmonic curves. All take HSE06's electron–phonon coupling with the bands within 26 meV of the edge, uncorrected for the cell's charge, and a point charge's Sommerfeld factor at HSE06's harmonic mean mass. That analysis is by our own code. There is no spin–orbit coupling, dispersion term, vibrational entropy or narrowing of the gap by vibrations.", "lab_check": {"result": "This kind missed most of the marks that were set before it was compared with measurements. Only its levels passed. The figures are HSE06's, mostly for Si, Ge and GaN, and no gate oxide or silicon nitride was checked.", "levels": "Passed in HSE06 and DD-r²SCAN, and missed in the other two. 55 of 57 were found, and missed by 0.13 eV on average (10% of the gap), and by up to 0.67. DD-r²SCAN's missed by 0.13, HISS's by 0.18 and r²SCAN's by 0.28. Differences within a host missed by 0.14 eV, which is 90% of their mean size, though those over 0.2 eV had the right sign in 93% of pairs. The only three in oxides (Ga₂O₃ and ZnO) were all about 0.4 eV too shallow (34 to 71% of their depth). HSE06's gaps of GaN and AlN are 8% too narrow, and the other hybrids' 5 to 16% too wide. Oxides' gaps may be further off.", "relaxation_energies": "Missed. 20 were too large by 0.17 eV on average (53% of the measured mean), as an offset and not a factor, and the other hybrids' were larger still. In GaN about 0.07 eV of that comes from how the measured ones are defined. Changes within a host were good to 28%, and those over 0.1 eV had the right sign in 96% of pairs. Ten phonon energies were 37% too low, largely as they leave out the ions beyond the cell.", "light": "Missed. All 16 energies were too low, by 0.45 eV on average (17%; DD-r²SCAN's missed by 12% and HISS's by 11%) and by up to 1.3 in ZnO, though changes over 0.2 eV within a host all had the right sign. Ten widths in GaN were within 11% on average, but their order was unreliable.", "cross_sections": "Missed badly. 30 of 44 got a value. The 16 that release under three times their relaxation energy were off by a median factor of 10, and by up to 10⁵. The other 14 were off by a median factor of about 6,000, and by up to 10¹⁰ or more, nearly all too low, as were all 7 at attractive centres.", "barriers": "Missed. The cross-sections' own had a value for only 11, which missed by 0.02 eV on average, or as much as their size. Of the 16 classical barriers on the curves, 8 were under 0.1 eV, and the rest were 0.12 to 2.3 eV. So a high barrier or a small cross-section here doesn't show that the real capture is slow."}, "known_error": "A random sample, of 69 levels of 25 defects, was repeated in HSE06 in a cell about twice as large, at one k-point. In gaps over 2 eV the levels moved by 0.3% of the gap on average, the relaxation energies by 1.5% of their mean and the barriers by 5% of theirs. In narrower gaps those were 1.3%, 7% and 27%, the last mostly in a few cases. Cross-sections typically moved under twofold, but at worst by over 10⁵ (in Ge). By the later, fuller set of those repeats, about one in nine distances between the minima, and one in seven Huang–Rhys factors, moved by 10% or more. Searching 26 crossings in all coordinates changed their barriers by about 20% of their mean, and lowered 5 by over 0.1 eV. In a small cell, VASP's HSE06 repeated 172 sums of the two relaxation energies to 0.3% of their mean in the wider gaps, and to 0.5% in the narrower. In one more it ended in another electronic state, and was 55% higher. A barrier that rests on an extended curve is rough. Searching 61 defects again, with three times the random moves, found a lower state at 7 of their 183 stable charges (4%).", "definitions": "Q is the mass-weighted distance along the straight line from the higher charge's minimum (x = 0) to the lower's (x = 1). A charge's relaxation energy is its energy at the other's structure above its own minimum. Its phonon energy is from the cell's curvature along Q about that minimum, and its Huang–Rhys factor counts the phonons in its relaxation. A barrier on the curves is the least classical energy at which the two states meet, with the carrier at its band's edge. Tunnelling or a crossing off the line can make a real activation energy far lower, and a repulsive centre's field adds to it. Marcus's is (released − λ)²/4λ, for the mean relaxation energy λ, where the two are within twofold. A capture is inverted if it releases more than the final charge's relaxation energy. Light's energies are vertical ones, between the level and that band's edge. They're given where they lie in the gap and both charges keep the carrier on the defect, and don't show that it glows. A width is at half height, for a Gaussian. It takes one vibration along the line for all those in the cell, and so is narrower than they would give wherever soft and stiff ones both take part. A cross-section is for direct capture by many phonons alone, into one final structure, and is the coefficient over √(3kT/m), with the density-of-states mass. It leaves out capture through excited or hydrogen-like states, other vibrations, Auger capture and light, so a real one can be far larger. The carrier is taken to be in its band, though many oxides trap holes by themselves. A host's atom between the sites, with an empty site beside it, has sometimes just swung aside by about 1 Å, with its bonds whole. A small v is a vacancy.", "notes_with_values_in_HSE06_unless_they_name_another_method": ["Some of these results are doubtful; see the notes after them."], "band_gap_eV": {"HSE06": 5.59, "DD-r²SCAN": 6.65, "HISS": 6.62, "r²SCAN": 4.91}, "level_above_valence_band_eV": {"HSE06": 2.79, "DD-r²SCAN": 3.23, "HISS": 3.32, "r²SCAN": 2.07}, "distance_between_the_minima_u½Å": {"HSE06": 5.13, "DD-r²SCAN": 5.21, "HISS": 5.14, "r²SCAN": 4.99}, "longest_move_of_an_atom_Å": {"HSE06": 0.69, "DD-r²SCAN": 0.69, "HISS": 0.68, "r²SCAN": 0.68}, "part_of_each_relaxation_energy_from_ions_beyond_the_cell_eV": 0.2, "states": [{"charge": 2, "net_spin_μB": 0, "structure_in_HSE06": "One Ca lies on a 4-fold site of Al, with 4 N at 2.15 to 2.94 Å and 1 C at 2.74 Å. One C lies between the sites, with 2 N at 1.35 to 1.36 Å and 2 Al at 1.90 to 2.18 Å. A 4-fold site of N is empty, 2.00 Å from the Ca and 2.43 Å from the C. Those two atoms are 2.74 Å apart. Of the host's other atoms, these have drawn together: Al–N from 3.08 to 2.24 Å. Of the host's other atoms, these have drawn apart: N–Al from 1.89 to 2.91 Å and Al–N from 1.90 to 3.33 Å.", "relaxation_energy_eV": {"HSE06": 1.64, "DD-r²SCAN": 1.77, "HISS": 1.84, "r²SCAN": 1.5}, "phonon_energy_meV": {"HSE06": 29, "DD-r²SCAN": 30, "HISS": 30, "r²SCAN": 30}, "Huang_Rhys_factor": {"HSE06": 51.0, "DD-r²SCAN": 54.0, "HISS": 56.0, "r²SCAN": 46.0}}, {"charge": 1, "net_spin_μB": 1, "structure_in_HSE06": "One Ca lies on a 4-fold site of Al, with 3 N at 2.17 to 2.28 Å and 1 C at 2.33 Å. One C lies between the sites, with 2 N at 1.43 to 1.56 Å, 2 Al at 1.91 to 2.09 Å and 1 Ca at 2.33 Å. A 4-fold site of N is empty, 1.77 Å from the Ca and 2.18 Å from the C. Those two atoms are 2.33 Å apart. Of the host's other atoms, these have drawn apart: N–Al from 1.89 to 2.71 Å.", "relaxation_energy_eV": {"HSE06": 1.03, "DD-r²SCAN": 1.09, "HISS": 1.09, "r²SCAN": 1.06}, "phonon_energy_meV": {"HSE06": 32, "DD-r²SCAN": 32, "HISS": 29, "r²SCAN": 35}, "Huang_Rhys_factor": {"HSE06": 28.0, "DD-r²SCAN": 30.0, "HISS": 33.0, "r²SCAN": 26.0}}], "electron_capture": {"reaction": "C_N–Ca_Al(+2) + e⁻ → C_N–Ca_Al(+1)", "centre": "attractive", "energy_released_eV": {"HSE06": 2.8, "DD-r²SCAN": 3.42, "HISS": 3.3, "r²SCAN": 2.83}, "barrier_on_the_curves_eV": {"HSE06": "not found, as too few points count", "DD-r²SCAN": "not found, as too few points count", "HISS": "not found, as too few points count", "r²SCAN": "not found, as too few points count"}, "Marcus's_barrier_eV": {"HSE06": 0.41, "DD-r²SCAN": 0.69, "HISS": 0.58, "r²SCAN": 0.47}, "emitted_light_eV": {"HSE06": 1.78, "DD-r²SCAN": 2.33, "HISS": 2.21, "r²SCAN": 1.77}, "its_width_at_0_K_eV": {"HSE06": 0.39, "DD-r²SCAN": 0.4, "HISS": 0.41, "r²SCAN": 0.39}, "absorbed_light_that_frees_the_carrier_eV": {"HSE06": 4.44, "DD-r²SCAN": 5.19, "HISS": 5.14, "r²SCAN": 4.33}, "no_cross_section": "The curves give none."}, "hole_capture": {"reaction": "C_N–Ca_Al(+1) + h⁺ → C_N–Ca_Al(+2)", "centre": "repulsive", "energy_released_eV": {"HSE06": 2.79, "DD-r²SCAN": 3.23, "HISS": 3.32, "r²SCAN": 2.07}, "Marcus's_barrier_eV": {"HSE06": 0.4, "DD-r²SCAN": 0.57, "HISS": 0.59, "r²SCAN": 0.12}, "emitted_light_eV": {"HSE06": 1.15, "DD-r²SCAN": 1.46, "HISS": 1.48, "r²SCAN": 0.57}, "its_width_at_0_K_eV": {"HSE06": 0.48, "DD-r²SCAN": 0.49, "HISS": 0.51, "r²SCAN": 0.45}, "absorbed_light_that_frees_the_carrier_eV": {"HSE06": 3.82, "DD-r²SCAN": 4.32, "HISS": 4.4, "r²SCAN": 3.13}, "doubts_on_the_cross_section": "With the coupling at C_N–Ca_Al(+1) instead, HSE06 gives 8.9e-24 cm².", "direct_multiphonon_cross_section_at_300_K_cm²": {"HSE06": 4.7e-22, "DD-r²SCAN": 7.9e-24, "HISS": 1.7e-23, "r²SCAN": 2.1e-19}, "its_range_among_the_hybrids_in_decades": 1.8, "in_HSE06": {"coupling_eV_per_u½Å": 0.0076, "coupling_taken_at": "C_N–Ca_Al(+2)", "Sommerfeld_factor_at_300_K": 0.0011, "coefficient_at_300_K_cm³_per_s": 4.4e-15, "cross_section_cm²": {"150 K": 2.6e-23, "450 K": 2.8e-21}, "its_activation_energy_near_300_K_eV": 0.11}}, "agreement_between_methods": {"the_level_lies": {"in the gap's lower half": "HSE06, DD-r²SCAN and r²SCAN", "in the gap's upper half": "HISS"}, "the_electron's_capture_is": {"inverted": "HSE06, DD-r²SCAN, HISS and r²SCAN"}, "the_hole's_capture_is": {"inverted": "HSE06, DD-r²SCAN, HISS and r²SCAN"}, "range_of_λ_among_the_hybrids_as_percent_of_its_mean": 9}, "atoms_in_HSE06": {"orbital_that_takes_the_carrier": "By Löwdin's projections at x = 0.5 and one k-point, which can make like atoms differ, it has 48% on C1 (mostly p), 10% on N1 (mostly p) and 10% on N2 (mostly p), and 2% on the half of the atoms that is furthest from the defect.", "bonds_and_near_distances_that_change_most_Å_from_+2_to_+1": ["Al5–N1 3.333 → 2.178", "Al5–N6 2.237 → 3.064", "Ca1–C1 2.739 → 2.333", "N1–C1 1.351 → 1.556", "N5–Ca1 2.937 → 3.115", "Al6–N6 2.032 → 1.917"], "columns": "atom | place at x = 0, in Å from the defect's middle | move to x = 1, in Å | moments at x = 0 and 1, in μB", "nearest_atoms": ["Ca1 | 0.72 -0.16 -1.17 | 0.14 -0.09 0.23 | 0.00 0.06", "C1 | -1.51 0.35 0.33 | 0.29 -0.21 -0.29 | 0.00 0.47", "N1 | -1.31 0.78 -0.93 | 0.17 -0.03 -0.45 | 0.00 0.08", "N2 | -2.62 -0.40 0.56 | 0.13 0.10 -0.05 | 0.00 0.12", "Al1 | -0.29 0.98 1.64 | -0.01 -0.06 -0.11 | 0.00 0.04", "Al2 | 0.79 -2.06 1.48 | 0.01 -0.02 0.02 | 0.00 0.01", "Al3 | 2.43 0.77 1.49 | 0.01 -0.01 0.03 | 0.00 0.00", "N3 | 2.54 0.84 -1.74 | 0.02 0.01 0.00 | 0.00 0.00", "N4 | 0.78 -2.24 -1.75 | 0.01 -0.02 0.00 | 0.00 0.00", "Al4 | -2.70 -0.36 -1.36 | 0.04 0.03 -0.03 | 0.00 0.03", "N5 | 0.81 -0.21 -4.10 | -0.04 0.02 0.05 | 0.00 0.00", "Al5 | -0.78 0.70 -4.22 | -0.04 -0.02 0.69 | 0.00 0.01", "N6 | -0.76 0.70 -6.46 | -0.01 0.00 -0.14 | 0.00 0.00", "Al6 | -0.75 0.71 -8.49 | -0.01 0.00 -0.03 | 0.00 0.00"]}, "curves_in_HSE06": {"columns": "x | Q in u½Å | the cell's energy in eV above its own minimum, of C_N–Ca_Al(+2) | of C_N–Ca_Al(+1). Brackets mark a point that the curve leaves out, as one charge's electrons are changing their state there or before it, and a dash one that wasn't obtained.", "points": ["-0.72 | -3.69 | 2.682 | –", "-0.58 | -2.96 | 1.465 | –", "-0.42 | -2.15 | 0.652 | (1.862)", "-0.26 | -1.33 | 0.213 | 1.321", "0.00 | 0.00 | 0.000 | 0.827", "0.17 | 0.86 | 0.062 | 0.624", "0.33 | 1.71 | 0.220 | 0.462", "0.50 | 2.57 | 0.444 | 0.315", "0.67 | 3.42 | 0.718 | 0.176", "0.83 | 4.28 | 1.040 | 0.057", "1.00 | 5.13 | 1.436 | 0.000", "1.28 | 6.58 | 2.540 | 0.381", "1.34 | 6.87 | 2.898 | 0.622", "1.45 | 7.46 | 3.949 | 1.476", "1.55 | 7.94 | (5.295) | 2.702"]}, "host_crystal": {"primitive_cell_Å": ["3.1071 0.0000 0.0000", "-1.5536 2.6908 0.0000", "0.0000 0.0000 4.9789"], "supercell_matrix": [[-4, 0, 0], [1, -2, 2], [2, 5, 0]], "nearest_image_Å": 12.4, "means_over_directions_in_r²SCAN": {"optical_permittivity": 4.24, "static_permittivity": 8.23, "mean_longitudinal_optical_phonon_meV": 113}, "masses_of_one_band_and_valley_in_HSE06": {"electron": {"density_of_states": 0.3, "harmonic_mean": 0.3}, "hole": {"density_of_states": 1.6, "harmonic_mean": 0.64}}}, "notes_on_the_results": {"notes_with_values_in_HSE06_unless_they_name_another_method": ["In C_N–Ca_Al(+2), C has left its site.", "C_N–Ca_Al(+2) is never the lowest charge (a negative U), by at least 0.26 eV: +4 and 0 are equal at 0.97 eV from the valence band's edge.", "This C_N–Ca_Al(+1) lies 1.60 eV above the lowest that was found at that charge, and so is metastable. The level between the two charges' lowest states is at 1.19 eV from the valence band's edge.", "In C_N–Ca_Al(+1), C has left its site.", "C_N–Ca_Al(+1) is never the lowest charge (a negative U), by at least 0.48 eV: +4 and 0 are equal at 0.97 eV from the valence band's edge.", "In HSE06, DD-r²SCAN, HISS and r²SCAN an atom moves by over 0.6 Å, so one straight vibration describes the change only roughly.", "In r²SCAN the carrier moves to other atoms on the way to the conduction band, and the curves follow it. Its first orbital might give a lower barrier."]}, "run_times": ["HSE06 relaxation and search for lower electronic states in our DFT code, 4 runs (160 atoms): 18 to 91 s each on one H100.", "HSE06 in our DFT code: both charges' relaxations, the points of both curves, and the searches for lower electronic states (160 atoms): 125 s on one H100.", "HSE06 relaxation of the perfect supercell, and band edges in the primitive cell, in our DFT code (160 atoms): 16 s on one H200.", "HSE06 electron–phonon couplings with the band edges in our DFT code (160 atoms): 83 s on one H100.", "DD-r²SCAN in our DFT code: both charges' relaxations, the points of both curves, and the searches for lower electronic states (160 atoms): 165 s on one H100.", "DD-r²SCAN relaxation of the perfect supercell, and band edges in the primitive cell, in our DFT code (160 atoms): 17 s on one H200.", "HISS in our DFT code: both charges' relaxations, the points of both curves, and the searches for lower electronic states (160 atoms): 184 s on one H100.", "HISS relaxation of the perfect supercell, and band edges in the primitive cell, in our DFT code (160 atoms): 34 s on one H200.", "r²SCAN in our DFT code: both charges' relaxations, the points of both curves, and the searches for lower electronic states (160 atoms): 664 s on 32 vCPUs (AMD EPYC 9755).", "r²SCAN relaxation of the perfect supercell, and band edges in the primitive cell, in our DFT code (160 atoms): 12 s on one H200."]}